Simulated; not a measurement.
{"subject": "A step of wet etching: the Si–O bond of Si(OH)F₂–OSiH₃, attacked in water by HF, with 6 further water molecules", "context": "The cluster is a free molecule that stands for one site of SiO₂, with no lattice to hold it. The etchant is met in dilute HF. Clusters and etchants are crossed systematically, so this needn't be a workable etch, and one step's rate isn't a film's etch rate.", "cluster_smiles": "O[Si:1](F)(F)[O:2][SiH3]", "etchant_smiles": "[FH:3]", "numbered_atoms": "1 is the centre, 2 leaves it, and 3 or an atom like it attacks. Protons on N, O, S and halogens are free to move, so the names are of the starting forms.", "total_charge": 0, "method": {"search": "A learned potential (OrbMol-v2), with a correction for the solvent that we fitted to DFT, searched at random for the complexes, intermediates and saddles, with protons passing directly or by way of the other molecules. It kept only paths on which the named etchant breaks the named bond, though a water may bind the centre too, and which leave the cluster's other bonds whole. So an attack by another of the molecules, on another bond or on a capping group may be faster. Most of that search ran on a quicker network that we taught to copy the potential, which then refined the lowest. All structures are closed shells, so no path by way of radicals, or of the solid's own electrons and holes, was searched.", "structures_and_vibrations": "B3LYP-D4 in PySCF, in a C-PCM continuum of water with SMD's radii (but at least 2 Å for metals), then converged the lowest candidates, followed each saddle downhill to both its ends by relaxations in short steps, and gave the vibrations, by differences of its forces. Its basis is def2-SVP on H to F, and def2-TZVP on heavier atoms without the main groups' f functions, with diffuse functions on N, chalcogens and halogens. Every structure, vibration and energy here is from DFT or beyond. ", "energies": "Final energies are single points by PySCF, in the def2-TZVPD basis with density fitting, in SMD's continuum of water at 25 °C, with SMD18's radii for Br and I and at least 2 Å for each metal. Elements past Kr have def2's scalar-relativistic core potentials, and there is no other relativity, no spin–orbit coupling and no counterpoise correction. The second continuum is C-PCM, with 1.2 times the van der Waals radii (1.32 Å for H, and at least 2.4 Å for metals) and no surface tensions. The values in a vacuum are on the same structures. There most ions with two or more negative charges don't bind their last electrons, which only the basis holds in. CCSD(T) is a composite estimate of its basis limit in a vacuum, with ωB97M-V's solvation energy added: Hartree–Fock in quadruple zeta, MP2's correlation extrapolated from triple and quadruple zeta (both by PySCF), and Psi4's DLPNO-CCSD(T) less its local MP2 in triple zeta, with its normal cut-offs, but for a tight one on pairs and looser ones on triples. The bases are jun-cc-pV(n+d)Z for H, B to F and Al to Cl, cc-pwCVnZ for the d block, and aug-cc-pwCVnZ less its highest diffuse shell for the heavier p block, with core potentials from Cu on. The d block's outer cores and the heavier p block's d shells are correlated, and other cores are frozen. On 14 small reactions of ours, the local approximation was 0.014 eV (0.6% of their mean size) from canonical CCSD(T) on average, and at most 0.04 eV (3%), and bound every complex a little too weakly.", "charges_and_bond_orders": "Charges, Wiberg's bond orders (both in intrinsic atomic orbitals) and frontier levels are ωB97M-V's in SMD. Atoms are numbered by their lines in that point's own structure, and angles are in degrees.", "free_energies": "A free energy adds to each method's energy the zero-point and thermal terms of a rigid rotor and harmonic oscillator, with Grimme's free-rotor entropy for soft modes, at 1 mol/L. Each state is the lowest arrangement that was found for it, with no symmetry number or entropy of conformers, so values are for one bond. Changes of conformer and of hydrogen bonds, the moves of protons away from an intermediate's centre or within the reactants' and products' complexes, and a metal's uptake of water are all taken to be fast.", "barriers_and_rates": "The barrier is the largest rise in free energy along the path, from the separate reactants, their complex, or any intermediate that is reached before that rise's top. B3LYP-D4, with estimated thermal terms, judges which minima off the path are so reached. But where such a minimum seemed deep enough to raise the barrier, and its way in lay within about 30 kJ/mol of that top, ωB97M-V at 25 °C settles it for all methods. Every method's barrier is along the path that is lowest by ωB97M-V, which needn't be its own lowest. Rates are Eyring's, with no tunnelling or recrossing. The continuum is that of pure water at 25 °C at every temperature, which is a rough stand-in for a hot or concentrated bath, and its own entropy is counted in the energy. Bringing molecules together costs a gas's entropy here, so a barrier from the separate reactants probably grows too fast with temperature, by roughly 15 kJ/mol in 100 K, and these rates give no reliable activation energy."}, "known_errors": "These calculations missed their check against measurements, in every method. On 31 measured rates of molecules in water, ωB97M-V's barriers are 13 kJ/mol (17%) off on average, which is over a hundredfold in rate. It orders 49 of 53 clearly different pairs of molecules' rates rightly, but its differences are about as far off as the measured ones are large. Against 19 etch rates of Si, Ge and their compounds, each taken as one site's barrier, it's 27 kJ/mol (30%) off, and orders only 16 of 21 clear pairs rightly, so it doesn't predict selectivities. Its 22 activation energies are 30 kJ/mol (51%) too low on average. No molecule tested an oxidation, fluoride's attack on Si, or any bond of Si or Ge but Si–O, and nothing tested HfO₂, ZrO₂, a low-k film or any III–V compound but AlN. For Si–O bonds, ωB97M-V's barriers are 13 kJ/mol (19%) too high on average for four methylsiloxanes with H₃O⁺ and OH⁻, but 30 (30%) too low against six etch rates of silica. In our own tests, three new searches in place of the one, with an earlier and less thorough way of following them up, moved 102 barriers by 4 kJ/mol (6%) on average, 13 of them by over 10, and by at most 26. Converging and vibrating the structures again in a triple-zeta basis on every atom moved 21 smaller cases' barriers by 1.2 kJ/mol (1.4%) on average, and by at most 4. The forces leave out the grid's response. Adding it, on a finer grid, moved 34 structures' free energies by 0.3 kJ/mol on average (0.4% of a typical barrier), and by at most 3.", "separate_reactants": {"about": "The zero of every level is the cluster alone at 1 mol/L, and the etchant together with its waters at 1 mol/L, each in the continuum.", "cluster": {"centre": "Si2", "centre's_charge": 2.09, "centre's_neighbours": [{"atoms": "Si2–O5", "group": "O(Si), which leaves", "length_ang": 1.585, "bond_order": 0.78, "charge": -1.02, "hydrogen_bonds_accepted": 0}, {"atoms": "Si2–O1", "group": "OH", "length_ang": 1.609, "bond_order": 0.79, "charge": -0.91, "hydrogen_bonds_accepted": 0, "angle_from_the_leaving_atom": 111}, {"atoms": "Si2–F3", "group": "F", "length_ang": 1.598, "bond_order": 0.64, "charge": -0.58, "hydrogen_bonds_accepted": 0, "angle_from_the_leaving_atom": 110}, {"atoms": "Si2–F4", "group": "F", "length_ang": 1.598, "bond_order": 0.64, "charge": -0.58, "hydrogen_bonds_accepted": 0, "angle_from_the_leaving_atom": 110}], "highest_filled_eV": -11.554, "lowest_empty_eV": 0.622, "imaginary_modes_counted_as_real_per_cm": ["61i"]}, "etchant_with_its_waters": {"molecules": "HF + 6 H₂O", "highest_filled_eV": -11.589}}, "mechanism": "associative: the centre takes a new group, and the bond breaks afterwards", "lowest_path_found": [{"point": "the reactants' complex", "molecules": "Si₂H₄O₂F₂ + F⁻ + H₃O⁺ + 5 H₂O", "free_energy_at_25_C_kJ_per_mol": {"ωB97M-V": 19.8, "PBE0-D3(BJ)": 15.1, "r²SCAN-D4": 11.4, "LC-ωPBE-D3(BJ)": 18.2}, "energy_without_thermal_terms_by_ωB97M-V_kJ_per_mol": -39.8, "centre": "Si2", "centre's_charge": 2.06, "centre's_neighbours": [{"atoms": "Si2–O5", "group": "O(Si), which leaves", "length_ang": 1.595, "bond_order": 0.77, "charge": -1.02, "hydrogen_bonds_accepted": 0}, {"atoms": "Si2–O1", "group": "OH", "length_ang": 1.599, "bond_order": 0.82, "charge": -0.92, "hydrogen_bonds_accepted": 1, "angle_from_the_leaving_atom": 115}, {"atoms": "Si2–F3", "group": "F", "length_ang": 1.599, "bond_order": 0.64, "charge": -0.58, "hydrogen_bonds_accepted": 0, "angle_from_the_leaving_atom": 110}, {"atoms": "Si2–F4", "group": "F", "length_ang": 1.6, "bond_order": 0.64, "charge": -0.58, "hydrogen_bonds_accepted": 0, "angle_from_the_leaving_atom": 109}], "imaginary_modes_counted_as_real_per_cm": ["2i"]}, {"point": "saddle 1", "what": "Between the two ends of its descents, Si2–F7 forms.", "unstable_mode_per_cm": "116i", "that_mode_mostly_changes": ["Si2–F7"], "free_energy_at_25_C_kJ_per_mol": {"ωB97M-V": 29.0, "PBE0-D3(BJ)": 33.1, "r²SCAN-D4": 25.4, "LC-ωPBE-D3(BJ)": 32.5, "ωB97M-V in C-PCM": 41.9}, "energy_without_thermal_terms_by_ωB97M-V_kJ_per_mol": -34.6, "centre": "Si2", "centre's_charge": 2.03, "centre's_neighbours": [{"atoms": "Si2–O5", "group": "O(Si), which leaves", "length_ang": 1.606, "bond_order": 0.76, "charge": -1.01, "hydrogen_bonds_accepted": 0}, {"atoms": "Si2–O1", "group": "OH", "length_ang": 1.632, "bond_order": 0.75, "charge": -0.88, "hydrogen_bonds_accepted": 1, "angle_from_the_leaving_atom": 121}, {"atoms": "Si2–F3", "group": "F", "length_ang": 1.621, "bond_order": 0.6, "charge": -0.6, "hydrogen_bonds_accepted": 0, "angle_from_the_leaving_atom": 102}, {"atoms": "Si2–F4", "group": "F", "length_ang": 1.602, "bond_order": 0.64, "charge": -0.58, "hydrogen_bonds_accepted": 0, "angle_from_the_leaving_atom": 114}, {"atoms": "Si2–F7", "group": "F", "length_ang": 2.35, "bond_order": 0.16, "charge": -0.63, "hydrogen_bonds_accepted": 2, "angle_from_the_leaving_atom": 82}]}, {"point": "intermediate 1", "what": "an adduct", "molecules": "Si₂H₄O₂F₃⁻ + H₃O⁺ + 5 H₂O", "free_energy_at_25_C_kJ_per_mol": {"ωB97M-V": 0.2, "PBE0-D3(BJ)": 4.8, "r²SCAN-D4": -4.4, "LC-ωPBE-D3(BJ)": 5.2, "ωB97M-V in C-PCM": 9.8}, "energy_without_thermal_terms_by_ωB97M-V_kJ_per_mol": -73.8, "centre": "Si2", "centre's_charge": 2.0, "centre's_neighbours": [{"atoms": "Si2–O5", "group": "O(Si), which leaves", "length_ang": 1.665, "bond_order": 0.66, "charge": -1.01, "hydrogen_bonds_accepted": 1}, {"atoms": "Si2–O1", "group": "OH", "length_ang": 1.676, "bond_order": 0.68, "charge": -0.86, "hydrogen_bonds_accepted": 1, "angle_from_the_leaving_atom": 121}, {"atoms": "Si2–F3", "group": "F", "length_ang": 1.706, "bond_order": 0.5, "charge": -0.64, "hydrogen_bonds_accepted": 0, "angle_from_the_leaving_atom": 92}, {"atoms": "Si2–F4", "group": "F", "length_ang": 1.636, "bond_order": 0.6, "charge": -0.6, "hydrogen_bonds_accepted": 0, "angle_from_the_leaving_atom": 118}, {"atoms": "Si2–F7", "group": "F", "length_ang": 1.705, "bond_order": 0.49, "charge": -0.61, "hydrogen_bonds_accepted": 1, "angle_from_the_leaving_atom": 90}]}, {"point": "saddle 2", "what": "Between the two ends of its descents, H25 moves from O11 to O5.", "unstable_mode_per_cm": "218i", "that_mode_mostly_changes": ["O11–H25", "O5–H25"], "free_energy_at_25_C_kJ_per_mol": {"ωB97M-V": 27.0, "PBE0-D3(BJ)": 30.4, "r²SCAN-D4": 21.6, "LC-ωPBE-D3(BJ)": 30.9, "ωB97M-V in C-PCM": 34.8}, "energy_without_thermal_terms_by_ωB97M-V_kJ_per_mol": -36.6, "note": "By ωB97M-V, with the thermal terms, it lies under a neighbouring minimum, and so is no barrier from that side.", "centre": "Si2", "centre's_charge": 2.01, "centre's_neighbours": [{"atoms": "Si2–O5", "group": "OH(Si), which leaves", "length_ang": 1.845, "bond_order": 0.45, "charge": -0.89, "hydrogen_bonds_accepted": 0}, {"atoms": "Si2–O1", "group": "OH", "length_ang": 1.634, "bond_order": 0.76, "charge": -0.91, "hydrogen_bonds_accepted": 1, "angle_from_the_leaving_atom": 93}, {"atoms": "Si2–F3", "group": "F", "length_ang": 1.634, "bond_order": 0.59, "charge": -0.58, "hydrogen_bonds_accepted": 0, "angle_from_the_leaving_atom": 86}, {"atoms": "Si2–F4", "group": "F", "length_ang": 1.628, "bond_order": 0.6, "charge": -0.59, "hydrogen_bonds_accepted": 0, "angle_from_the_leaving_atom": 87}, {"atoms": "Si2–F7", "group": "F", "length_ang": 1.686, "bond_order": 0.53, "charge": -0.6, "hydrogen_bonds_accepted": 1, "angle_from_the_leaving_atom": 174}], "other_changing_bonds": [{"atoms": "O5–H25", "length_ang": 1.139, "bond_order": 0.48}, {"atoms": "O11–H25", "length_ang": 1.287, "bond_order": 0.35}]}, {"point": "intermediate 2", "what": "an adduct", "molecules": "Si₂H₅O₂F₃ + 6 H₂O", "free_energy_at_25_C_kJ_per_mol": {"ωB97M-V": 28.1, "PBE0-D3(BJ)": 32.7, "r²SCAN-D4": 24.6, "LC-ωPBE-D3(BJ)": 32.9, "ωB97M-V in C-PCM": 34.8}, "energy_without_thermal_terms_by_ωB97M-V_kJ_per_mol": -37.7, "centre": "Si2", "centre's_charge": 2.02, "centre's_neighbours": [{"atoms": "Si2–O5", "group": "OH(Si), which leaves", "length_ang": 1.867, "bond_order": 0.42, "charge": -0.87, "hydrogen_bonds_accepted": 0}, {"atoms": "Si2–O1", "group": "OH", "length_ang": 1.631, "bond_order": 0.76, "charge": -0.91, "hydrogen_bonds_accepted": 1, "angle_from_the_leaving_atom": 93}, {"atoms": "Si2–F3", "group": "F", "length_ang": 1.631, "bond_order": 0.59, "charge": -0.58, "hydrogen_bonds_accepted": 0, "angle_from_the_leaving_atom": 86}, {"atoms": "Si2–F4", "group": "F", "length_ang": 1.625, "bond_order": 0.6, "charge": -0.59, "hydrogen_bonds_accepted": 0, "angle_from_the_leaving_atom": 87}, {"atoms": "Si2–F7", "group": "F", "length_ang": 1.681, "bond_order": 0.53, "charge": -0.6, "hydrogen_bonds_accepted": 1, "angle_from_the_leaving_atom": 174}]}, {"point": "saddle 3", "what": "Between the two ends of its descents, Si2–O5 breaks.", "unstable_mode_per_cm": "75i", "that_mode_mostly_changes": ["Si2–O5"], "free_energy_at_25_C_kJ_per_mol": {"ωB97M-V": 35.7, "PBE0-D3(BJ)": 42.7, "r²SCAN-D4": 34.3, "LC-ωPBE-D3(BJ)": 46.6, "ωB97M-V in C-PCM": 40.1}, "energy_without_thermal_terms_by_ωB97M-V_kJ_per_mol": -23.5, "centre": "Si2", "centre's_charge": 2.08, "centre's_neighbours": [{"atoms": "Si2–O5", "group": "OH(Si), which leaves", "length_ang": 2.584, "bond_order": 0.12, "charge": -0.9, "hydrogen_bonds_accepted": 0}, {"atoms": "Si2–O1", "group": "OH", "length_ang": 1.588, "bond_order": 0.85, "charge": -0.91, "hydrogen_bonds_accepted": 1, "angle_from_the_leaving_atom": 83}, {"atoms": "Si2–F3", "group": "F", "length_ang": 1.593, "bond_order": 0.64, "charge": -0.56, "hydrogen_bonds_accepted": 0, "angle_from_the_leaving_atom": 75}, {"atoms": "Si2–F4", "group": "F", "length_ang": 1.592, "bond_order": 0.65, "charge": -0.57, "hydrogen_bonds_accepted": 0, "angle_from_the_leaving_atom": 76}, {"atoms": "Si2–F7", "group": "F", "length_ang": 1.614, "bond_order": 0.61, "charge": -0.58, "hydrogen_bonds_accepted": 1, "angle_from_the_leaving_atom": 174}]}, {"point": "the products' complex", "molecules": "SiH₂O₂F₃⁻ + SiH₄O + H₃O⁺ + 4 H₂O", "free_energy_at_25_C_kJ_per_mol": {"ωB97M-V": 16.9, "PBE0-D3(BJ)": 20.3, "r²SCAN-D4": 12.7, "LC-ωPBE-D3(BJ)": 19.3, "ωB97M-V in C-PCM": 29.6}, "energy_without_thermal_terms_by_ωB97M-V_kJ_per_mol": -53.0, "centre": "Si2", "centre's_charge": 2.0, "centre's_neighbours": [{"atoms": "Si2–O5", "group": "OH(Si), which leaves", "length_ang": 4.284, "bond_order": 0, "charge": -0.9, "hydrogen_bonds_accepted": 1}, {"atoms": "Si2–O1", "group": "OH", "length_ang": 1.668, "bond_order": 0.71, "charge": -0.92, "hydrogen_bonds_accepted": 0}, {"atoms": "Si2–F3", "group": "F", "length_ang": 1.715, "bond_order": 0.5, "charge": -0.66, "hydrogen_bonds_accepted": 0}, {"atoms": "Si2–F4", "group": "F", "length_ang": 1.645, "bond_order": 0.58, "charge": -0.61, "hydrogen_bonds_accepted": 0}, {"atoms": "Si2–F7", "group": "F", "length_ang": 1.694, "bond_order": 0.5, "charge": -0.66, "hydrogen_bonds_accepted": 0}, {"atoms": "Si2–O8", "group": "OH", "length_ang": 1.677, "bond_order": 0.66, "charge": -0.86, "hydrogen_bonds_accepted": 1}]}], "barrier": {"at_25_C_kJ_per_mol": {"ωB97M-V": 35.7, "PBE0-D3(BJ)": 42.7, "r²SCAN-D4": 38.7, "LC-ωPBE-D3(BJ)": 46.6, "ωB97M-V in C-PCM": 41.9}, "range_over_the_methods_kJ_per_mol": 10.9, "that_range_as_percent_of_ωB97M-V's_barrier": 31, "by_ωB97M-V_it_runs": "from the separate reactants to saddle 3", "its_parts_by_ωB97M-V_kJ_per_mol": {"energy_in_a_vacuum": -42.9, "the_continuum": 19.4, "zero_point_energy": 8.9, "thermal_enthalpy": 2.4, "minus_T_times_entropy": 47.8}, "the_same_rise_by_the_structures'_B3LYP-D4_kJ_per_mol": 48.2}, "rates": [{"celsius": 25, "barrier_by_ωB97M-V_kJ_per_mol": 35.7, "log10_of_the_rate_per_second_with_1_mol_per_L_of_etchant": {"ωB97M-V": 6.5, "PBE0-D3(BJ)": 5.3, "r²SCAN-D4": 6.0, "LC-ωPBE-D3(BJ)": 4.6, "ωB97M-V in C-PCM": 5.5}, "log10_of_the_dilute_rate_constant_from_the_separate_reactants_by_ωB97M-V_L_per_mol_s": 6.5}, {"celsius": 80, "barrier_by_ωB97M-V_kJ_per_mol": 44.9, "log10_of_the_rate_per_second_with_1_mol_per_L_of_etchant": {"ωB97M-V": 6.2, "PBE0-D3(BJ)": 5.2, "r²SCAN-D4": 6.4, "LC-ωPBE-D3(BJ)": 4.6, "ωB97M-V in C-PCM": 5.2}}], "net_reaction": {"about": "That bond's reaction with the neutral reagent, between separate molecules in the continuum with no explicit water, each at 1 mol/L but for water, which is pure. Against eight measured equilibria, ωB97M-V's net reactions are 28 kJ/mol (109%) too favourable for the four in which HF replaces a borate's OH, and 6 (47%) off on average for the rest. Against the NBS tables (Wagman et al., J. Phys. Chem. Ref. Data 11, Suppl. 2, 1982), ωB97M-V in SMD hydrates a lone HF 14 kJ/mol (43%) too weakly, and a water 4 kJ/mol (16%) too strongly, which by itself makes the side with HF too high.", "smiles": "F + O[Si](F)(F)O[SiH3] >> O[SiH3] + O[Si](F)(F)F", "free_energy_at_25_C_kJ_per_mol": {"ωB97M-V": -18.7, "PBE0-D3(BJ)": -17.5, "r²SCAN-D4": -22.7, "LC-ωPBE-D3(BJ)": -14.8, "CCSD(T)": -18.5, "ωB97M-V in C-PCM": -15.3}, "energy_without_thermal_terms_by_ωB97M-V_kJ_per_mol": -12.4}, "other_saddles_or_held_points": {"about": "These are the structures' own B3LYP-D4 energies, with no thermal terms, above the reactants' complex. None is on the paths above.", "list": [{"between": ["an adduct", "an adduct"], "is_a_saddle": true, "energy_kJ_per_mol": 13.2, "changing_bonds_ang": ["O–H 1.20", "O–H 1.22"]}, {"between": ["intermediate 1", "an adduct"], "is_a_saddle": true, "energy_kJ_per_mol": 20.3, "changing_bonds_ang": ["Si–O 2.71"]}, {"between": ["an adduct", "an adduct"], "is_a_saddle": true, "energy_kJ_per_mol": 23.4, "changing_bonds_ang": ["O–H 1.19", "O–H 1.22"]}, {"between": ["the products' complex", "an adduct"], "is_a_saddle": true, "energy_kJ_per_mol": 29.1, "changing_bonds_ang": ["Si–O 2.48"]}, {"between": ["the products' complex", "an adduct"], "is_a_saddle": true, "energy_kJ_per_mol": 36.6, "changing_bonds_ang": ["Si–O 2.96"]}, {"between": ["the products' complex", "intermediate 1"], "is_a_saddle": true, "energy_kJ_per_mol": 39.7, "changing_bonds_ang": ["Si–O 2.14", "O–H 1.04", "O–H 1.49"]}]}, "starts_in_the_search": 8453, "series": ["Si–OSiH₃, with OH or F on the centre, in which what changes is the number of F groups on the centre", "Si(OH)F₂–OSiH₃ with each etchant"], "structures_ang": {"the separate cluster": ["O -1.799 0.250 1.042", "Si -0.204 0.268 1.256", "F 0.288 1.692 1.790", "F 0.234 -0.749 2.408", "O 0.548 -0.094 -0.092", "Si 0.784 -0.392 -1.704", "H -2.414 0.453 1.764", "H -0.520 -0.711 -2.328", "H 1.712 -1.537 -1.819", "H 1.371 0.819 -2.318"], "the reactants' complex": ["O 2.004 -0.871 -0.799", "Si 1.916 -0.769 0.794", "F 3.364 -0.327 1.312", "F 1.673 -2.204 1.461", "O 0.814 0.245 1.343", "Si 0.233 1.357 2.423", "F -0.069 -1.299 -2.078", "O -1.371 0.736 -1.656", "O -1.910 -1.792 1.676", "O -0.945 -3.198 -0.443", "O 0.315 2.608 -1.129", "O 2.737 1.626 -1.887", "O -2.935 0.298 0.325", "H 1.164 -1.064 -1.357", "H 1.261 2.401 2.632", "H -0.996 1.947 1.857", "H -0.065 0.673 3.702", "H -1.978 0.575 -0.841", "H -0.709 1.488 -1.438", "H 0.117 3.414 -1.631", "H -2.604 -2.337 2.077", "H -1.541 -2.345 0.940", "H -0.161 -3.723 -0.223", "H -0.627 -2.524 -1.093", "H 1.211 2.312 -1.442", "H -0.830 -0.131 -1.842", "H 2.873 1.608 -2.847", "H 2.594 0.691 -1.630", "H -2.955 1.062 0.923", "H -2.578 -0.457 0.870"], "saddle 1": ["O 2.630 -0.295 -1.281", "Si 2.566 -0.669 0.306", "F 4.098 -0.312 0.697", "F 2.552 -2.234 0.650", "O 1.744 0.237 1.346", "Si 0.300 0.466 2.127", "F 0.402 -1.243 -0.406", "O -1.000 0.382 -1.596", "O -3.253 -1.659 1.315", "O -1.031 -3.121 0.725", "O 0.095 2.695 -1.353", "O 2.759 2.463 -1.833", "O -3.279 0.400 -0.420", "H 1.825 -0.528 -1.773", "H 0.592 1.345 3.283", "H -0.671 1.132 1.236", "H -0.233 -0.827 2.607", "H -0.414 -0.311 -1.092", "H -1.914 0.412 -1.124", "H 1.071 2.651 -1.534", "H -4.020 -2.242 1.215", "H -2.463 -2.229 1.124", "H -0.573 -3.387 1.537", "H -0.442 -2.437 0.311", "H 0.018 3.004 -0.437", "H -0.557 1.302 -1.487", "H 3.018 2.662 -2.746", "H 2.860 1.492 -1.742", "H -3.384 1.205 0.112", "H -3.294 -0.353 0.234"], "intermediate 1": ["O 0.032 0.755 2.003", "Si -0.116 -0.913 1.926", "F 0.343 -1.058 3.563", "F -1.541 -1.637 2.278", "O 1.152 -1.868 1.426", "Si 2.291 -2.745 2.258", "F -0.633 -0.745 0.310", "O 1.935 -1.316 -1.233", "O -2.612 0.256 -1.234", "O 1.149 1.192 -1.964", "O -2.240 2.889 -0.670", "O -1.090 0.795 -3.475", "O 0.201 2.406 0.010", "H 0.350 1.103 2.850", "H 3.102 -3.437 1.230", "H 1.646 -3.747 3.137", "H 3.169 -1.859 3.058", "H -1.711 0.524 -2.760", "H 2.896 -1.441 -1.204", "H 1.624 -1.520 -0.324", "H -1.989 -0.186 -0.617", "H -3.434 -0.255 -1.204", "H 0.614 1.883 -0.814", "H 1.461 0.291 -1.689", "H -2.784 3.204 0.068", "H -2.543 1.964 -0.850", "H 0.378 1.029 -2.567", "H -1.034 0.029 -4.067", "H 0.147 1.761 0.790", "H -0.763 2.645 -0.236"], "saddle 2": ["O -1.225 -0.820 0.193", "Si -1.638 0.363 -0.856", "F -2.670 0.063 -2.087", "F -0.947 1.831 -0.729", "O -0.290 -0.070 -2.040", "Si -0.409 -0.976 -3.459", "F -2.930 0.874 0.099", "O -0.897 -0.138 2.884", "O -2.754 1.948 2.659", "O 2.682 -0.511 0.675", "O 1.937 0.734 -1.515", "O 0.863 -2.456 -0.003", "O 1.691 0.646 2.870", "H -0.453 -1.421 -0.003", "H -1.172 -2.209 -3.178", "H -1.060 -0.181 -4.521", "H 0.986 -1.295 -3.834", "H 1.603 -1.844 0.226", "H -1.032 -0.447 1.961", "H -1.505 0.633 2.954", "H -2.872 1.690 1.723", "H -2.371 2.838 2.626", "H 1.931 1.693 -1.363", "H 3.627 -0.686 0.807", "H 0.746 0.323 -1.775", "H 2.265 0.308 -0.664", "H 1.708 1.613 2.801", "H 1.106 -2.842 -0.858", "H 0.725 0.404 2.898", "H 2.355 -0.067 1.509"], "intermediate 2": ["O -1.215 -0.800 0.188", "Si -1.652 0.371 -0.859", "F -2.678 0.049 -2.085", "F -0.961 1.839 -0.771", "O -0.297 -0.075 -2.063", "Si -0.419 -0.992 -3.482", "F -2.934 0.885 0.099", "O -0.903 -0.144 2.891", "O -2.751 1.950 2.673", "O 2.693 -0.510 0.703", "O 1.964 0.727 -1.530", "O 0.870 -2.428 -0.015", "O 1.687 0.636 2.904", "H -0.441 -1.401 -0.007", "H -1.171 -2.226 -3.178", "H -1.087 -0.203 -4.536", "H 0.976 -1.298 -3.862", "H 1.611 -1.823 0.230", "H -1.033 -0.447 1.965", "H -1.509 0.628 2.961", "H -2.879 1.696 1.738", "H -2.360 2.837 2.638", "H 1.973 1.688 -1.392", "H 3.633 -0.699 0.847", "H 0.697 0.296 -1.809", "H 2.283 0.318 -0.674", "H 1.702 1.603 2.840", "H 1.118 -2.801 -0.874", "H 0.721 0.393 2.923", "H 2.361 -0.071 1.536"], "saddle 3": ["O -1.231 -0.881 0.353", "Si -1.954 0.131 -0.635", "F -2.708 -0.449 -1.912", "F -1.215 1.495 -0.992", "O -0.059 -0.603 -2.231", "Si -0.318 -0.905 -3.839", "F -3.199 0.677 0.234", "O -0.871 0.027 3.040", "O -2.688 2.135 2.781", "O 2.716 -0.584 0.869", "O 2.137 0.661 -1.497", "O 0.836 -2.333 -0.033", "O 1.738 0.765 2.980", "H -0.405 -1.455 0.154", "H -1.149 -2.125 -3.942", "H -1.022 0.226 -4.496", "H 0.982 -1.121 -4.522", "H 1.575 -1.774 0.318", "H -1.001 -0.385 2.162", "H -1.477 0.804 3.024", "H -3.058 1.866 1.923", "H -2.262 2.989 2.604", "H 1.986 1.604 -1.329", "H 3.623 -0.860 1.069", "H 0.769 -0.099 -1.968", "H 2.401 0.278 -0.624", "H 1.773 1.721 2.823", "H 0.919 -2.267 -1.000", "H 0.769 0.544 3.020", "H 2.393 -0.081 1.668"], "the products' complex": ["O -2.284 1.690 1.544", "Si -2.580 1.121 0.005", "F -3.198 -0.357 0.617", "F -4.045 1.423 -0.680", "O 1.304 0.077 1.482", "Si 0.501 -0.285 2.886", "F -1.990 2.574 -0.634", "O -1.452 0.294 -0.921", "O 0.546 1.424 -1.981", "O 2.096 -0.516 -2.653", "O 1.547 2.420 0.159", "O 1.557 -1.863 -0.347", "O -1.076 -2.427 -0.744", "H -2.540 1.068 2.240", "H -0.791 -0.957 2.605", "H 1.321 -1.178 3.745", "H 0.273 1.000 3.583", "H 0.632 -2.187 -0.485", "H -0.291 0.954 -1.587", "H 1.509 1.605 0.723", "H 1.184 0.684 -2.291", "H -1.402 -0.685 -0.825", "H 3.029 -0.258 -2.708", "H 2.021 -1.076 -1.839", "H 0.994 1.880 -1.177", "H 2.485 2.659 0.107", "H 1.436 -0.650 0.813", "H 2.076 -2.636 -0.076", "H -1.540 -2.875 -0.018", "H -1.321 -2.920 -1.544"]}, "run_times": ["search by a learned potential (OrbMol-v2) plus a model of solvation (30 atoms): 1,069 s on 32 vCPUs (AMD EPYC).", "convergence of saddles, with the descents to their ends, by B3LYP-D4 in C-PCM water, in PySCF, 9 runs (30 atoms): 505 to 1,203 s each on 16 vCPUs (AMD EPYC, Intel Xeon).", "relaxation of the lowest candidates by B3LYP-D4 in C-PCM water, in PySCF, 5 runs (30 atoms): 174 to 761 s each on 16 vCPUs (AMD EPYC, Intel Xeon).", "vibrations by B3LYP-D4 in C-PCM water, in PySCF, 7 runs (30 atoms): 494 to 843 s each on 32 vCPUs (AMD EPYC, Intel Xeon).", "def2-TZVPD single points in PySCF, in four functionals in SMD water, and in ωB97M-V also in C-PCM and a vacuum, 14 runs (30 atoms): 529 to 1,190 s each on 8 vCPUs (AMD EPYC, Intel Xeon).", "search by a learned potential (OrbMol-v2) plus a model of solvation, 4 runs (2 to 10 atoms): 11 to 237 s each on 4 vCPUs (AMD EPYC, Intel Xeon).", "relaxation of the lowest candidates by B3LYP-D4 in C-PCM water, in PySCF, 5 runs (2 to 20 atoms): 12 to 294 s each on 4 vCPUs (AMD EPYC, Intel Xeon).", "vibrations by B3LYP-D4 in C-PCM water, in PySCF, 4 runs (2 to 10 atoms): 7 to 150 s each on 4 vCPUs (AMD EPYC, Intel Xeon).", "search by a learned potential (OrbMol-v2) plus a model of solvation (20 atoms): 680 s on 16 vCPUs (Intel Xeon).", "vibrations by B3LYP-D4 in C-PCM water, in PySCF (20 atoms): 299 s on 16 vCPUs (Intel Xeon).", "def2-TZVPD single points in PySCF, in four functionals in SMD water, and in ωB97M-V also in C-PCM and a vacuum, 5 runs (2 to 20 atoms): 11 to 288 s each on 4 vCPUs (AMD EPYC, Intel Xeon)."]}